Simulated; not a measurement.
{"formula": "BaCoNpO5", "space_group": "C2/c", "property": "relaxed structure and formation energy", "method": {"name": "r²SCAN+U (U = 2.3 eV on Co)", "program": "dft", "known_error": "On oxides and halides with a U in our tests, it missed measured formation enthalpies by 0.03 eV per atom and volumes by 1% on average."}, "notes": ["A learned potential took the relaxation's first steps, and DFT finished it. No distortion of lower symmetry was looked for, except any that an order of spins or orbitals brings, so the crystal may be unstable against one.", "The values with spin–orbit coupling rest on a further run, with no atom moved and the spins started along c. All the others leave it out. With Pa to Cm we haven't tested the coupling's effect on the formation energy against measurement, and it can differ much between functionals and between programs.", "The hull is built from a list of measured and predicted phases of these elements, in the same method. Most of those were relaxed by a learned potential and then loosely by DFT, which in a few left the potential's cell as it was.", "The energies of the metals with a U, and of O₂, F₂ and Cl₂, each have a shift that is fitted to measured formation enthalpies.", "A label such as O1 counts that element's sites, in the structure's order.", "The formation energy is relative to bcc Ba, Co's fitted energy, α-Np and O₂'s fitted energy.", "Our list of phases has no other structure of this formula, so none was compared.", "A partly filled 5f shell has several states in r²SCAN, and a calculation can end in one that is up to 0.1 eV per atom above the lowest, with another gap and another ranking of the magnetic orders.", "The moments on neptunium are the spins alone, without the orbital moment, which opposes the spin and is usually as large or larger. The real moments on neptunium, and their order, may be quite different, or they may vanish.", "Neptunium has no stable isotope, so this crystal is radioactive.", "With spin–orbit coupling a gap in r²SCAN+U is usually too narrow, so it needn't be nearer the real one than the gap without.", "r²SCAN+U can choose the wrong magnetic order, or give one to a crystal that really has none."], "caution": "Some of these results are doubtful; see the notes after them.", "structure": {"cell": {"a": 7.203, "b": 9.806, "c": 7.977, "beta": 113.38}, "sites": [["Ba", "4e", 0, 0.333, 0.25], ["Co", "4e", 0, 0.689, 0.25], ["Np", "4a", 0, 0, 0], ["O", "4e", 0, 0.0667, 0.25], ["O", "8f", 0.0899, 0.1948, 0.5954], ["O", "8f", 0.2058, 0.4402, 0.9095]], "relaxed_in": "r²SCAN+U (U = 2.3 eV on Co)", "before_relaxation": {"source": "a calculated one from the Alexandria database", "space_group": "C2/c", "cell": {"a": 7.377, "b": 9.888, "c": 8.073, "beta": 114.74}, "sites": [["Ba", "4e", 0, 0.331, 0.25], ["Co", "4e", 0, 0.6904, 0.25], ["Np", "4a", 0, 0, 0], ["O", "4e", 0, 0.0637, 0.25], ["O", "8f", 0.0877, 0.1961, 0.5945], ["O", "8f", 0.2085, 0.4413, 0.9026]]}}, "values": {"formation_energy_eV_per_atom": -2.791, "energy_above_hull_meV_per_atom": 56, "band_gap_eV": 1.53, "gap_is_direct": false, "least_direct_gap_eV": 1.78, "density_g_per_cm3": 6.59, "volume_Å3_per_atom": 16.16, "magnetic_order": "ferromagnetic", "kind_of_order_is_decided_in_this_method": true, "net_moment_μB_per_formula_unit": 4.0, "formation_energy_with_spin_orbit_eV_per_atom": -2.826, "band_gap_with_spin_orbit_eV": 1.33, "dimensions_of_bonding": 3, "is_polar": false, "nearest_neighbours_Å": {"Co–O": 1.97, "Np–O": 2.04, "Ba–O": 2.61}, "neighbours": {"Ba": "7 O at 2.61 to 2.90 Å", "Co": "4 O (2 at 1.97 and 2 at 1.98 Å) [CoO₄ tetrahedron, angles 101 to 115°]", "Np": "6 O (2 at 2.04, 2 at 2.06 and 2 at 2.10 Å) [NpO₆ octahedron, angles 87 to 93°]", "O1": "2 Np at 2.10 Å (144° apart) and 1 Ba at 2.61 Å", "O2": "1 Co at 1.97 Å, 1 Np at 2.06 Å and 2 Ba at 2.73 and 2.90 Å", "O3": "1 Co at 1.98 Å, 1 Np at 2.04 Å and 1 Ba at 2.70 Å"}, "shortest_distances_of_other_pairs_Å": {"Ba–Co": 3.49, "Co–Np": 3.64, "Ba–Np": 3.73, "Np–Np": 3.99}, "lowest_mixture_of_other_formulas": [{"formula": "BaNpO4", "space_group": "Pbcm", "share_of_atoms": 0.75, "formation_energy_eV_per_atom": -3.384, "structure_is_from": "the Materials Project"}, {"formula": "CoO", "space_group": "P6_3mc", "share_of_atoms": 0.25, "formation_energy_eV_per_atom": -1.233, "structure_is_from": "the Materials Project"}], "energy_above_that_mixture_meV_per_atom": 56}, "notes_on_the_results": {"notes": ["Through its 7 O, Ba shares edges with 2 Ba, 1 Co and 4 Np, and corners with 4 Co. Through its 4 O, Co shares an edge with 1 Ba, and corners with 4 Ba and 4 Np. Through its 6 O, Np shares edges with 4 Ba, and corners with 4 Co and 2 Np (Np–O–Np 144°).", "The CoO in the mixture lies 4 meV per atom below its usual form, which is in space group Fm-3m (COD 1533087).", "Occupations of the d shells' natural orbitals, out of 1 for each spin, with U = 2.3 eV on Co: Co, majority 0.99 × 4, 0.98 and minority 0.99 × 2, 0.11, 0.10 × 2.", "The electrons with a U may settle in several states, and this is the lowest that a search found in this cell.", "The band gap runs from the top of the valence bands at Γ in the minority spin to the bottom of the conduction bands at Γ in the other. The least direct gap within one spin lies at Γ. r²SCAN puts the filled 5f levels of neptunium too high and the empty ones too low, so the real gap may be much wider than r²SCAN's, as it was by 1.5 to 2 eV in our tests of three dioxides."]}, "run_times": {"relaxation_and_ground_state": ["The learned potential PET-OMat, first guess at the structure, which DFT may not use (16 atoms): 7 s on 4 vCPUs (AMD EPYC).", "r²SCAN+U single point, 11 runs (16 atoms): from 14 s (3×3×3 k-mesh, spin-polarised, light settings) to 88 s (45 k-points, spin-polarised, light settings) on 4 vCPUs, summing to 6.3 min.", "r²SCAN+U single point, 24 runs: from 20 s (16 atoms, 45 k-points, spin-polarised, light settings) to 3.6 min (32 atoms, 24 k-points, spin-polarised, light settings) on 16 vCPUs (Intel Xeon), summing to 28 min.", "r²SCAN+U search for the lowest filling of the orbitals, 2 runs (16 atoms, 12 k-points, spin-polarised, light settings): 13 s to 1.8 min each on 4 vCPUs.", "r²SCAN+U relaxation (16 atoms, 45 k-points, spin-polarised, 8 steps): 95 s on 16 vCPUs (Intel Xeon).", "r²SCAN+U single point with band energies, 2 runs (16 atoms, 180 k-points, spin-polarised): 40 s (bands at 5 k-points) and 50 s (bands at 108 k-points) on 16 vCPUs (Intel Xeon).", "r²SCAN+U single point with band energies (16 atoms, 24 k-points, bands at 14 k-points, spin-polarised): 43 s on 4 vCPUs (Intel Xeon).", "r²SCAN+U+SOC single point with band energies, 2 runs (16 atoms, 24 k-points): 2.5 min (bands at 14 k-points) and 8.3 min (with a search for the band edges over many further k-points) on 16 vCPUs (Intel Xeon).", "Together these used 12 vCPU-hours."]}}